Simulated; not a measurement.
{"formula": "Ti5Si2C3", "space_group": "R-3m", "property": "band gap", "method": {"name": "HSE06, without phonons or spin–orbit coupling", "program": "dft", "known_error": "In our tests HSE06 closed several narrow gaps, of up to 0.3 eV, and an optical one of 0.75 eV. A zero can also be false where the real crystal has a lower symmetry."}, "values": {"band_gap_eV": 0.0}, "structure": {"cell": {"a": 3.06, "c": 45.691}, "sites": [["Ti", "3a", 0, 0, 0], ["Ti", "6c", 0, 0, 0.1921], ["Ti", "6c", 0, 0, 0.2809], ["Si", "6c", 0, 0, 0.0967], ["C", "3b", 0, 0, 0.5], ["C", "6c", 0, 0, 0.3614]], "relaxed_in": "r²SCAN", "starting_structure": "a calculated one, made by putting other elements into a structure from the Materials Project or the Crystallography Open Database and relaxing it with the learned potential PET-OMat"}, "ground_state": {"method": "r²SCAN", "program": "dft", "energy_above_hull_meV_per_atom": 13, "band_gap_eV": 0.0, "magnetic_order": "none"}, "run_times": {"this_property": ["HSE06 single point with band energies (10 atoms, 169 k-points, bands at 7 k-points): 24 min on 16 vCPUs (AMD EPYC)."]}}